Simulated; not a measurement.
{"formula": "Lu", "space_group": "P6_3/mmc", "property": "sound speeds, the Debye temperature, and rough estimates of the thermal conductivity", "method": {"name": "Christoffel's equation for sound, starting from the crystal as relaxed in optB86b-vdW", "program": "VASP 6.6.1", "run_in": "optB86b-vdW", "by_quantity": ["Debye temperature, longitudinal speed of sound, transverse speed of sound: optB86b-vdW, from the elastic constants"], "in_general": "The elastic constants, from strained cells in the ground state's own method, give the speeds and the Debye temperature. Cahill's model gives the conductivity of a glass, and Slack's formula a rough one for the crystal, with no scattering calculated and the anharmonicity guessed from Poisson's ratio. In our test on 51 measured crystals, with r²SCAN's elastic constants, Slack's was typically off by a factor of 2.6, either way. The ground state's own program gives the stresses. Our own scripts fit the elastic constants to them, and apply the published formulas."}, "values": {"longitudinal_sound_speed_of_a_polycrystal_in_km/s": 3.04, "shear_sound_speed_of_a_polycrystal_in_km/s": 1.82, "Debye_mean_of_the_sound_speeds_in_km/s": 2.02, "highest_sound_speed_in_any_direction_in_km/s": 3.12, "lowest_sound_speed_in_any_direction_in_km/s": 1.78, "acoustic_impedance_of_a_polycrystal_in_MRayl": 31.7, "Debye_temperature_from_the_elastic_constants_in_K": 198, "least_lattice_thermal_conductivity_at_300_K_by_Cahill's_model_in_W/(m_K)": 0.39, "lattice_thermal_conductivity_at_300_K_by_Slack's_formula_in_W/(m_K)": null}, "structure": {"cell": {"a": 3.461, "c": 5.377}, "sites": [["Lu", "2c", "1/3", "2/3", 0.25]], "relaxed_in": "optB86b-vdW", "starting_structure": "a measured one from the Crystallography Open Database"}, "notes_on_the_results": {"notes": ["Sound, from the elastic constants by VASP's optB86b-vdW: in a polycrystal 3.04 km/s lengthwise and 1.82 in shear, from a bulk modulus of 50.2 GPa, a shear modulus of 34.6 GPa and a density of 10.42 g/cm³. Its acoustic impedance is 31.7 MRayl.", "The three waves' speeds in km/s are 3.06, 1.81 and 1.78 along a; 3.12, 1.78 and 1.78 along c. Over all directions they range from 1.78 to 3.12.", "Debye temperature: 198 K, from a mean speed of 2.02 km/s, which is over the single crystal's directions and weights the slowest waves most.", "Cahill's model gives 0.39 W/(m K) at 300 K for the conductivity that its lattice would have as a glass, which is roughly the least that it could have.", "In optB86b-vdW it is a metal, whose electrons carry and scatter heat, so Slack's estimate is left out."]}, "run_times": {"this_calculation": ["The learned potential PET-OMat, finite-difference Hessian to precondition DFT's relaxation, 4 runs (2 atoms): 1 to 16 s each on 4 vCPUs (Intel Xeon), summing to 31 s.", "VASP, optB86b-vdW relaxation in a fixed cell for the elastic constants, 4 runs (2 atoms, 8,640 k-points): from 67 s (1 step) to 18 min (3 steps) on 16 vCPUs, summing to 33 min.", "Together these used 9.0 vCPU-hours."]}}